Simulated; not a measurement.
{"formula": "ScVF7", "space_group": "Cmcm", "property": "electric field gradients and quadrupole couplings", "method": {"name": "r²SCAN+U (U = 1 eV on V)", "program": "dft", "known_error": "In our tests on 74 crystals, none a known magnet or with a U, 83 quadrupole couplings lay typically 10% from the measured ones, but small ones can be far off, and in four salts with nearly degenerate d orbitals Fe's Mössbauer splittings were mostly 1.6 to 3 times too large."}, "notes": ["The gradients are for atoms at rest. Vzz is the tensor's principal value of largest size. A coupling is the size of eQVzz/h, for the isotope's tabulated quadrupole moment Q (Stone, IAEA, INDC(NDS)-0833, 2021). A site's number counts its element's sites in the structure's order.", "The gradients are those of the magnetic state, whose order, uneven filling of the orbitals or slight distortion can give a site a gradient or an asymmetry that the structure's symmetry forbids. Where it makes a site's atoms differ, the largest is given. An NQR line leaves out the hyperfine field of that order, which would split it.", "The remaining notes are on the crystal's structure and ground state.", "In our tests on five chlorides and bromides, the gap in r²SCAN with a U was up to 1.5 eV too narrow. We have tested no fluoride, whose gap may be several eV too narrow.", "r²SCAN+U can choose the wrong magnetic order, or give one to a crystal that really has none.", "A U can give moments to a compound with one d electron that really has none, as it does the metal SrVO₃, and VO₂, whose ions really pair."], "caution": "The crystal's structure or ground state is in some doubt; see the notes after the results.", "structure": {"cell": {"a": 5.653, "b": 15.289, "c": 5.296}, "sites": [["Sc", "4c", 0, 0.1009, 0.25], ["V", "4c", 0, 0.3652, 0.25], ["F", "4a", 0, 0, 0], ["F", "4c", 0, 0.2466, 0.25], ["F", "4c", 0, 0.4788, 0.25], ["F", "16h", 0.2359, 0.3624, 0.5007]], "relaxed_in": "r²SCAN+U (U = 1 eV on V)", "starting_structure": "a guess, made by putting other elements into another crystal's structure, and relaxing or resizing it with learned potentials"}, "values": {"sites": {"Sc": {"Vzz_1e21_V_per_m2": -2.53, "asymmetry": 0.36, "isotope": "45Sc", "quadrupole_coupling_size_MHz": 13.5, "highest_NQR_line_MHz": 2.84}, "V": {"Vzz_1e21_V_per_m2": 4.77, "asymmetry": 0.01, "Vzz_axis": "along b (towards a neighbouring F)", "isotope": "51V", "quadrupole_coupling_size_MHz": 6.0, "highest_NQR_line_MHz": 1.29}, "F1": {"Vzz_1e21_V_per_m2": 8.64, "asymmetry": 0.26}, "F2": {"Vzz_1e21_V_per_m2": 8.67, "asymmetry": 0.03}, "F3": {"Vzz_1e21_V_per_m2": 4.97, "asymmetry": 0.24}, "F4": {"Vzz_1e21_V_per_m2": 11.1, "asymmetry": 0.24}}}, "ground_state": {"method": "r²SCAN+U", "program": "dft", "energy_above_hull_meV_per_atom": 0, "magnetic_order": "antiferromagnetic"}, "notes_on_the_results": {"notes": ["By Löwdin's projections, V's d orbitals hold 2.90 electrons, and dxy + dx²−y² − (dxz + dyz)/2 − dz² is +0.60, with z along the axis of Vzz. These counts move charge from anions to cations, so they compare only between sites with like neighbours, and to about 0.03 electron. A positive imbalance makes Vzz more positive, but uneven p orbitals, which aren't counted, often outweigh it.", "The remaining notes are on the crystal's structure and ground state.", "The crystal's relaxation began in space group P2_1/m with 18 atoms in the primitive cell, and ended within 0.03 Å of the higher symmetry of space group Cmcm.", "The electrons with a U may settle in several states, and this is the lowest that a search found in this cell."]}, "run_times": {"this_property": ["r²SCAN+U single point with electric field gradients (36 atoms, 105 k-points, spin-polarised): 70 s on 16 vCPUs (AMD EPYC).", "r²SCAN+U single point (36 atoms, 105 k-points, spin-polarised): 63 s on 16 vCPUs (AMD EPYC).", "Together these used 35 vCPU-minutes."]}}